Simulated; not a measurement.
{"formula": "RbMnCl3", "space_group": "Pm-3m", "property": "surface energy and band edges", "of": {"face": "(2 1 1)", "termination": "half a plane of Cl, with RbMnCl at 1.04 Å beneath it as cut"}, "method": {"name": "r²SCAN+U (U = 1.7 eV on Mn) on a slab, with HSE06 for the band edges that are marked so", "program": "dft", "known_error": "Magnets with a gap are untested, and on ten faces of other crystals ionisation energies were on average 0.8 eV too low in r²SCAN and 0.4 eV off in HSE06, and up to 1.7 and 1.1 too low. No slab in those tests had a U."}, "notes": ["The slab was started in the crystal's magnetic order, and no other was tried at the face.", "The band edges are the crystal's own, and leave out the face's states in the gap.", "The moments are sizes, for each element's outermost atoms, however deep those lie. Each is within a sphere whose radius is about 0.4 of its atom's shortest bond, so a change in that bond at the face changes the value by that alone.", "The cut leaves half of one plane on each side, and a face that ends in a whole plane can have very different values.", "The cut breaks 15.9 Rb–Cl (3.59 Å) and 6.4 Mn–Cl (2.54 Å) bonds per nm², for the two new faces together.", "With a U, the d or f electrons at a face may have several states, and no other was sought.", "The slab is bare and stoichiometric. A learned potential (PET-OMat) chose its cut and starting positions, from which r²SCAN+U relaxed it, with its middle held. A reconstruction may have been missed.", "The remaining notes are on the crystal's structure and ground state.", "In our tests on five chlorides and bromides, the gap in r²SCAN with a U was up to 1.5 eV too narrow.", "r²SCAN+U can choose the wrong magnetic order, or give one to a crystal that really has none."], "caution": "Some of these results are doubtful; see the notes after them.", "structure": {"cell": {"a": 5.071}, "sites": [["Rb", "1a", 0, 0, 0], ["Mn", "1b", 0.5, 0.5, 0.5], ["Cl", "3c", 0, 0.5, 0.5]], "relaxed_in": "r²SCAN+U (U = 1.7 eV on Mn)", "starting_structure": "a calculated one from the Materials Cloud three-dimensional crystals database, as copied in the data set Massive Atomic Diversity", "slab": {"atoms": 80, "thickness_A": 16.6, "surface_cell": {"a": 7.17, "b": 17.57, "gamma": 90.0}}}, "values": {"surface_energy_J_per_m2": 0.26, "ionisation_energy_eV": 7.64, "electron_affinity_eV": 2.96, "ionisation_energy_hse06_eV": 8.17, "electron_affinity_hse06_eV": 2.81, "gap_at_face_eV": 4.25, "filled_surface_states_above_valence_top_eV": 0.43, "tensile_surface_stress_averaged_over_directions_N_per_m": 0.1, "outer_atoms_move_out_from_slab_middle_A": {"Cl": 0.5}, "moment_within_spheres_of_topmost_atoms_μB": {"Mn": 4.24}, "their_moment_within_spheres_in_the_crystal_μB": {"Mn": 4.47}}, "ground_state": {"method": "r²SCAN+U", "program": "dft", "energy_above_hull_meV_per_atom": 0, "magnetic_order": "antiferromagnetic"}, "notes_on_the_results": {"notes": ["Relaxing moves Cl atoms by up to 1.9 Å, so the values are of a face that has rearranged, and may no longer end as it was cut."]}, "run_times": {"this_property": ["The learned potential PET-OMat, first guess at the structure, which DFT may not use (10 atoms): 13 s on 4 vCPUs (AMD EPYC).", "The learned potential PET-OMat, screening and relaxations of candidate slabs, 3 runs (at most 96 atoms): from 62 s (1 face) to 3.1 min (7 faces) on 16 vCPUs, summing to 6.0 min.", "r²SCAN+U relaxation in a fixed cell, 8 runs (spin-polarised, cell with vacuum): from 14 s (30 atoms, 9 k-points, 4 steps) to 3.6 min (80 atoms, 4 k-points, 8 steps) on 16 vCPUs, summing to 6.9 min.", "r²SCAN+U single point, 10 runs (spin-polarised, cell with vacuum): from 8 s (30 atoms, 9 k-points) to 82 s (50 atoms, 6 k-points) on 16 vCPUs, summing to 5.2 min.", "r²SCAN+U single point, 6 runs (spin-polarised): from 11 s (10 atoms, 72 k-points) to 59 s (30 atoms, 4 k-points, cell with vacuum) on 4 vCPUs (Intel Xeon), summing to 3.1 min.", "r²SCAN+U single point with band energies, 4 runs (spin-polarised, cell with vacuum): from 41 s (40 atoms, 9 k-points, bands at 10 k-points) to 2.5 min (80 atoms, 6 k-points, bands at 17 k-points) on 16 vCPUs, summing to 6.3 min.", "r²SCAN+U single point with band energies (10 atoms, 3×3×3 k-mesh, bands at 1 k-point, spin-polarised): 6 s on 4 vCPUs (Intel Xeon).", "HSE06 single point with band energies (10 atoms, 3×3×3 k-mesh, bands at 2 k-points, spin-polarised): 9 s on 16 vCPUs (AMD EPYC).", "HSE06 single point, 4 runs (spin-polarised, cell with vacuum): from 38 s (30 atoms, 4 k-points) to 98 s (50 atoms, 2 k-points) on 16 vCPUs (AMD EPYC), summing to 4.4 min.", "Together these used 7.9 vCPU-hours.", "These runs were for 4 cuts of its faces together."]}}